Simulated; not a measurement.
{"subject": "A step of wet etching: the Ti–N bond of TiF₃–NHTi(OH)₃, attacked in water by H₃O⁺ (hydrolysis), with 3 further water molecules", "context": "The cluster is a free molecule that stands for one site of the oxidised surface of a nitride of Ti, with no lattice to hold it. A metal starts with at most four neighbours here, fewer than it has in many solids, and so may react far more easily than its film. Its levels include its uptake of water, which is taken to be fast, so they aren't like for like with a nonmetal's. It can take up only the case's own few waters, which it shares with any second metal, so it may still have too few. The etchant is met in acid baths. Clusters and etchants are crossed systematically, so this needn't be a workable etch, and one step's rate isn't a film's etch rate.", "cluster_smiles": "[OH][Ti]([OH])([OH])[NH:2][Ti:1]([F])([F])[F]", "etchant_smiles": "[OH3+:3]", "numbered_atoms": "1 is the centre, 2 leaves it, and 3 or an atom like it attacks. Protons on N, O, S and halogens are free to move, so the names are of the starting forms.", "total_charge": 1, "method": {"search": "A learned potential (OrbMol-v2), with a correction for the solvent that we fitted to DFT, searched at random for the complexes, intermediates and saddles, with protons passing directly or by way of the other molecules. It kept only paths on which the named etchant breaks the named bond, though a water may bind the centre too, and which leave the cluster's other bonds whole. So an attack by another of the molecules, on another bond or on a capping group may be faster. It also left out structures with a further bridge to a metal, which can be much lower. Most of that search ran on a quicker network that we taught to copy the potential, which then refined the lowest. A second search tried more of the waters on each metal, and other ways of sharing them and their protons, at the minima and saddles of the likelier paths, and a third did so again at those that then seemed to decide the barrier. DFT converged those that seemed clearly lower, and ωB97M-V chose among them. B3LYP-D4 binds each of a metal's ligands about 10 kJ/mol more weakly than ωB97M-V. That, and its liking for H₃O⁺, were then allowed for in choosing those forms, the paths and the side wells. All structures are closed shells, so no path by way of radicals, or of the solid's own electrons and holes, was searched.", "structures_and_vibrations": "B3LYP-D4 in PySCF, in a C-PCM continuum of water with SMD's radii (but at least 2 Å for metals), then converged the lowest candidates, followed each saddle downhill to both its ends by relaxations in short steps, and gave the vibrations, by differences of its forces. Its basis is def2-SVP on H to F, and def2-TZVP on heavier atoms without the main groups' f functions, with diffuse functions on N, chalcogens and halogens. Every structure, vibration and energy here is from DFT or beyond. ", "energies": "Final energies are single points by PySCF, in the def2-TZVPD basis with density fitting, in SMD's continuum of water at 25 °C, with SMD18's radii for Br and I and at least 2 Å for each metal. Elements past Kr have def2's scalar-relativistic core potentials, and there is no other relativity, no spin–orbit coupling and no counterpoise correction. The second continuum is C-PCM, with 1.2 times the van der Waals radii (1.32 Å for H, and at least 2.4 Å for metals) and no surface tensions. The values in a vacuum are on the same structures. There most ions with two or more negative charges don't bind their last electrons, which only the basis holds in. CCSD(T) is a composite estimate of its basis limit in a vacuum, with ωB97M-V's solvation energy added: Hartree–Fock in quadruple zeta, MP2's correlation extrapolated from triple and quadruple zeta (both by PySCF), and Psi4's DLPNO-CCSD(T) less its local MP2 in triple zeta, with its normal cut-offs, but for a tight one on pairs and looser ones on triples. The bases are jun-cc-pV(n+d)Z for H, B to F and Al to Cl, cc-pwCVnZ for the d block, and aug-cc-pwCVnZ less its highest diffuse shell for the heavier p block, with core potentials from Cu on. The d block's outer cores and the heavier p block's d shells are correlated, and other cores are frozen. On 14 small reactions of ours, the local approximation was 0.014 eV (0.6% of their mean size) from canonical CCSD(T) on average, and at most 0.04 eV (3%), and bound every complex a little too weakly.", "charges_and_bond_orders": "Charges, Wiberg's bond orders (both in intrinsic atomic orbitals) and frontier levels are ωB97M-V's in SMD. Atoms are numbered by their lines in that point's own structure, and angles are in degrees.", "free_energies": "A free energy adds to each method's energy the zero-point and thermal terms of a rigid rotor and harmonic oscillator, with Grimme's free-rotor entropy for soft modes, at 1 mol/L. Each state is the lowest arrangement that was found for it, with no symmetry number or entropy of conformers, so values are for one bond. Changes of conformer and of hydrogen bonds, the moves of protons away from an intermediate's centre or within the reactants' and products' complexes, and a metal's uptake of water are all taken to be fast.", "barriers_and_rates": "The barrier is the largest rise in free energy along the path, from the separate reactants, their complex, or any intermediate that is reached before that rise's top. B3LYP-D4, with estimated thermal terms, judges which minima off the path are so reached. But where such a minimum seemed deep enough to raise the barrier, and its way in lay within about 30 kJ/mol of that top, ωB97M-V at 25 °C settles it for all methods. Every method's barrier is along the path that is lowest by ωB97M-V, which needn't be its own lowest. Rates are Eyring's, with no tunnelling or recrossing. The continuum is that of pure water at 25 °C at every temperature, which is a rough stand-in for a hot or concentrated bath, and its own entropy is counted in the energy. Bringing molecules together costs a gas's entropy here, so a barrier from the separate reactants probably grows too fast with temperature, by roughly 15 kJ/mol in 100 K, and these rates give no reliable activation energy."}, "known_errors": "These calculations missed their check against measurements, in every method. On 31 measured rates of molecules in water, ωB97M-V's barriers are 13 kJ/mol (17%) off on average, which is over a hundredfold in rate. It orders 49 of 53 clearly different pairs of molecules' rates rightly, but its differences are about as far off as the measured ones are large. Against 19 etch rates of Si, Ge and their compounds, each taken as one site's barrier, it's 27 kJ/mol (30%) off, and orders only 16 of 21 clear pairs rightly, so it doesn't predict selectivities. Its 22 activation energies are 30 kJ/mol (51%) too low on average. No molecule tested an oxidation, fluoride's attack on Si, or any bond of Si or Ge but Si–O, and nothing tested HfO₂, ZrO₂, a low-k film or any III–V compound but AlN. For metals, ωB97M-V's barriers are 15 kJ/mol (29%) too low on average for eight exchanges on dissolved Al and Ga. Against nine etch rates of metals' oxides they are 44 (54%) too low, and order only 8 of 14 clear pairs rightly. Water's own path also runs in such a bath, so a barrier above water's doesn't mean that this etchant slows the step. In our own tests, three new searches in place of the one, with an earlier and less thorough way of following them up, moved 102 barriers by 4 kJ/mol (6%) on average, 13 of them by over 10, and by at most 26. Converging and vibrating the structures again in a triple-zeta basis on every atom moved 21 smaller cases' barriers by 1.2 kJ/mol (1.4%) on average, and by at most 4. The forces leave out the grid's response. Adding it, on a finer grid, moved 34 structures' free energies by 0.3 kJ/mol on average (0.4% of a typical barrier), and by at most 3.", "separate_reactants": {"about": "The zero of every level is the cluster alone at 1 mol/L, and the etchant together with its waters at 1 mol/L, each in the continuum. Its metal has taken up no more water there, so the other levels include any that it then binds.", "cluster": {"centre": "Ti6", "centre's_charge": 1.63, "centre's_neighbours": [{"atoms": "Ti6–N5", "group": "NH(Ti), which leaves", "length_ang": 1.831, "bond_order": 1.19, "charge": -0.93, "hydrogen_bonds_accepted": 0}, {"atoms": "Ti6–F7", "group": "F", "length_ang": 1.799, "bond_order": 0.78, "charge": -0.51, "hydrogen_bonds_accepted": 0, "angle_from_the_leaving_atom": 109}, {"atoms": "Ti6–F8", "group": "F", "length_ang": 1.783, "bond_order": 0.84, "charge": -0.48, "hydrogen_bonds_accepted": 0, "angle_from_the_leaving_atom": 107}, {"atoms": "Ti6–F9", "group": "F", "length_ang": 1.797, "bond_order": 0.79, "charge": -0.51, "hydrogen_bonds_accepted": 0, "angle_from_the_leaving_atom": 110}], "highest_filled_eV": -10.385, "lowest_empty_eV": 0.105}, "etchant_with_its_waters": {"molecules": "H₃O⁺ + 3 H₂O", "highest_filled_eV": -12.24, "imaginary_modes_counted_as_real_per_cm": ["30i"]}}, "mechanism": "hydrolysis, in which the metal's uptake of water isn't counted as a step of its own", "lowest_path_found": [{"point": "the reactants' complex", "molecules": "Ti₂H₁₃NO₇F₃⁺", "free_energy_at_25_C_kJ_per_mol": {"ωB97M-V": -87.6, "PBE0-D3(BJ)": -61.4, "r²SCAN-D4": -77.6, "LC-ωPBE-D3(BJ)": -84.9, "ωB97M-V in C-PCM": -96.4}, "energy_without_thermal_terms_by_ωB97M-V_kJ_per_mol": -178.9, "centre": "Ti6", "centre's_charge": 1.65, "centre's_neighbours": [{"atoms": "Ti6–N5", "group": "NH₂(Ti), which leaves", "length_ang": 2.118, "bond_order": 0.52, "charge": -0.93, "hydrogen_bonds_accepted": 0}, {"atoms": "Ti6–F7", "group": "F", "length_ang": 1.797, "bond_order": 0.83, "charge": -0.48, "hydrogen_bonds_accepted": 0, "angle_from_the_leaving_atom": 92}, {"atoms": "Ti6–F8", "group": "F", "length_ang": 1.822, "bond_order": 0.78, "charge": -0.5, "hydrogen_bonds_accepted": 0, "angle_from_the_leaving_atom": 161}, {"atoms": "Ti6–F9", "group": "F", "length_ang": 1.801, "bond_order": 0.83, "charge": -0.48, "hydrogen_bonds_accepted": 0, "angle_from_the_leaving_atom": 93}, {"atoms": "Ti6–O10", "group": "OH₂", "length_ang": 2.122, "bond_order": 0.35, "charge": -0.71, "hydrogen_bonds_accepted": 0, "angle_from_the_leaving_atom": 80}, {"atoms": "Ti6–O11", "group": "OH₂", "length_ang": 2.119, "bond_order": 0.35, "charge": -0.72, "hydrogen_bonds_accepted": 0, "angle_from_the_leaving_atom": 85}]}, {"point": "saddle 1", "what": "Between the two ends of its descents, Ti6–N5 breaks and H26 moves from O11 to O13.", "unstable_mode_per_cm": "169i", "that_mode_mostly_changes": ["O11–H26", "O13–H26"], "free_energy_at_25_C_kJ_per_mol": {"ωB97M-V": -47.6, "PBE0-D3(BJ)": -24.1, "r²SCAN-D4": -46.6, "LC-ωPBE-D3(BJ)": -38.3, "ωB97M-V in C-PCM": -55.2}, "energy_without_thermal_terms_by_ωB97M-V_kJ_per_mol": -124.8, "centre": "Ti6", "centre's_charge": 1.6, "centre's_neighbours": [{"atoms": "Ti6–N5", "group": "NH₂(Ti), which leaves", "length_ang": 2.757, "bond_order": 0.11, "charge": -0.84, "hydrogen_bonds_accepted": 0}, {"atoms": "Ti6–F7", "group": "F", "length_ang": 1.847, "bond_order": 0.7, "charge": -0.55, "hydrogen_bonds_accepted": 0, "angle_from_the_leaving_atom": 75}, {"atoms": "Ti6–F8", "group": "F", "length_ang": 1.843, "bond_order": 0.7, "charge": -0.56, "hydrogen_bonds_accepted": 0, "angle_from_the_leaving_atom": 79}, {"atoms": "Ti6–F9", "group": "F", "length_ang": 1.897, "bond_order": 0.57, "charge": -0.56, "hydrogen_bonds_accepted": 1, "angle_from_the_leaving_atom": 79}, {"atoms": "Ti6–O10", "group": "OH", "length_ang": 1.803, "bond_order": 1.06, "charge": -0.73, "hydrogen_bonds_accepted": 0, "angle_from_the_leaving_atom": 175}, {"atoms": "Ti6–O11", "group": "OH", "length_ang": 1.959, "bond_order": 0.6, "charge": -0.79, "hydrogen_bonds_accepted": 1, "angle_from_the_leaving_atom": 84}], "other_changing_bonds": [{"atoms": "O11–H26", "length_ang": 1.335, "bond_order": 0.3}, {"atoms": "O13–H26", "length_ang": 1.102, "bond_order": 0.52}]}, {"point": "the products' complex", "molecules": "TiH₅O₃F₃ + TiH₈NO₄⁺", "free_energy_at_25_C_kJ_per_mol": {"ωB97M-V": -142.6, "PBE0-D3(BJ)": -124.9, "r²SCAN-D4": -143.7, "LC-ωPBE-D3(BJ)": -137.8, "ωB97M-V in C-PCM": -151.8}, "energy_without_thermal_terms_by_ωB97M-V_kJ_per_mol": -228.1, "centre": "Ti6", "centre's_charge": 1.59, "centre's_neighbours": [{"atoms": "Ti6–N5", "group": "NH₃(Ti), which leaves", "length_ang": 6.09, "bond_order": 0, "charge": -0.77, "hydrogen_bonds_accepted": 0}, {"atoms": "Ti6–F7", "group": "F", "length_ang": 1.835, "bond_order": 0.72, "charge": -0.54, "hydrogen_bonds_accepted": 0}, {"atoms": "Ti6–F8", "group": "F", "length_ang": 1.884, "bond_order": 0.59, "charge": -0.55, "hydrogen_bonds_accepted": 1}, {"atoms": "Ti6–F9", "group": "F", "length_ang": 1.819, "bond_order": 0.77, "charge": -0.52, "hydrogen_bonds_accepted": 0}, {"atoms": "Ti6–O10", "group": "OH", "length_ang": 1.77, "bond_order": 1.18, "charge": -0.7, "hydrogen_bonds_accepted": 0}, {"atoms": "Ti6–O11", "group": "OH₂", "length_ang": 2.172, "bond_order": 0.3, "charge": -0.72, "hydrogen_bonds_accepted": 0}, {"atoms": "Ti6–O12", "group": "OH₂", "length_ang": 2.311, "bond_order": 0.22, "charge": -0.73, "hydrogen_bonds_accepted": 0}]}], "barrier": {"at_25_C_kJ_per_mol": {"ωB97M-V": 40.0, "PBE0-D3(BJ)": 37.3, "r²SCAN-D4": 31.0, "LC-ωPBE-D3(BJ)": 46.6, "ωB97M-V in C-PCM": 41.2}, "range_over_the_methods_kJ_per_mol": 15.6, "that_range_as_percent_of_ωB97M-V's_barrier": 39, "by_ωB97M-V_it_runs": "from the reactants' complex to saddle 1", "its_parts_by_ωB97M-V_kJ_per_mol": {"energy_in_a_vacuum": 90.4, "the_continuum": -36.4, "zero_point_energy": -15.1, "thermal_enthalpy": -0.9, "minus_T_times_entropy": 2.0}, "the_same_rise_by_the_structures'_B3LYP-D4_kJ_per_mol": 31.0}, "rates": [{"celsius": 25, "barrier_by_ωB97M-V_kJ_per_mol": 40.0, "log10_of_the_rate_per_second_with_1_mol_per_L_of_etchant": {"ωB97M-V": 5.8, "PBE0-D3(BJ)": 6.3, "r²SCAN-D4": 7.4, "LC-ωPBE-D3(BJ)": 4.6, "ωB97M-V in C-PCM": 5.6}}, {"celsius": 80, "barrier_by_ωB97M-V_kJ_per_mol": 40.5, "log10_of_the_rate_per_second_with_1_mol_per_L_of_etchant": {"ωB97M-V": 6.9, "PBE0-D3(BJ)": 7.3, "r²SCAN-D4": 8.2, "LC-ωPBE-D3(BJ)": 5.9, "ωB97M-V in C-PCM": 6.7}}, {"celsius": 160, "barrier_by_ωB97M-V_kJ_per_mol": 41.1, "log10_of_the_rate_per_second_with_1_mol_per_L_of_etchant": {"ωB97M-V": 8.0, "PBE0-D3(BJ)": 8.3, "r²SCAN-D4": 9.1, "LC-ωPBE-D3(BJ)": 7.2, "ωB97M-V in C-PCM": 7.9}}], "net_reaction": {"about": "That bond's reaction with the neutral reagent, between separate molecules in the continuum with no explicit water, each at 1 mol/L but for water, which is pure. The form of [NH2][Ti]([OH])([OH])[OH] that is used has NH₃(Ti) and O(Ti) in place of the named form's NH₂(Ti) and OH(Ti), since none was found that is clearly lower by ωB97M-V. Against eight measured equilibria, ωB97M-V's net reactions are 28 kJ/mol (109%) too favourable for the four in which HF replaces a borate's OH, and 6 (47%) off on average for the rest.", "smiles": "O + [OH][Ti]([OH])([OH])[NH][Ti]([F])([F])[F] >> [NH2][Ti]([OH])([OH])[OH] + [OH][Ti]([F])([F])[F]", "free_energy_at_25_C_kJ_per_mol": {"ωB97M-V": -84.0, "PBE0-D3(BJ)": -79.9, "r²SCAN-D4": -84.1, "LC-ωPBE-D3(BJ)": -92.1, "CCSD(T)": -102.0, "ωB97M-V in C-PCM": -77.6}, "energy_without_thermal_terms_by_ωB97M-V_kJ_per_mol": -76.5}, "starts_in_the_search": 13421, "series": ["MF₃–NHM(OH)₃, in which what changes is the element M", "TiF₃–NHTi(OH)₃ with each etchant"], "structures_ang": {"the separate cluster": ["O 1.123 1.257 -0.758", "Ti 0.406 -0.355 -1.121", "O -0.758 -0.428 -2.504", "O 1.654 -1.646 -1.383", "N -0.569 -0.708 0.527", "Ti -0.622 0.448 1.946", "F 1.032 0.622 2.633", "F -1.730 -0.245 3.158", "F -1.200 2.061 1.407", "H 0.754 2.136 -0.943", "H -1.556 0.119 -2.603", "H 2.529 -1.652 -0.960", "H -1.063 -1.608 0.599"], "the reactants' complex": ["O -1.821 -0.712 0.017", "Ti -0.020 -1.025 0.492", "O 0.631 -1.655 -0.895", "O -0.627 -2.803 1.585", "N 0.572 0.976 0.141", "Ti 0.330 2.120 -1.624", "F -0.555 3.417 -0.750", "F 0.029 2.563 -3.366", "F 1.964 2.861 -1.468", "O 1.217 0.379 -2.453", "O -1.523 1.110 -1.810", "O 1.701 -1.302 1.738", "O -0.618 -0.106 2.761", "H -2.429 -0.407 0.711", "H -1.332 -3.331 1.175", "H 0.073 -3.430 1.833", "H 0.171 1.558 0.885", "H 1.067 0.217 -3.398", "H 1.039 -0.480 -1.968", "H 1.585 0.996 0.307", "H -1.740 0.387 -1.137", "H -1.743 0.760 -2.688", "H 2.585 -1.270 1.337", "H 1.744 -0.802 2.571", "H -1.136 0.715 2.745", "H -1.165 -0.736 3.257"], "saddle 1": ["O -1.835 2.248 -1.077", "Ti -0.143 0.985 -0.830", "O 0.051 0.833 -2.561", "O -0.523 1.403 1.238", "N -1.127 -0.588 -0.426", "Ti -0.069 -2.467 1.292", "F -1.883 -2.487 1.638", "F -0.308 -3.488 -0.224", "F 0.069 -0.887 2.333", "O 0.474 -3.711 2.479", "O 1.648 -1.896 0.544", "O 0.718 2.991 -0.630", "O 1.668 0.396 -0.274", "H -2.385 2.085 -1.862", "H 0.155 1.015 -3.506", "H -0.063 2.176 1.605", "H -1.890 -0.578 0.254", "H -0.295 0.623 1.808", "H 0.329 3.694 -1.175", "H -1.371 -1.213 -1.198", "H 1.995 -2.471 -0.157", "H -2.444 2.340 -0.324", "H 1.397 -4.009 2.541", "H 1.682 3.069 -0.725", "H 2.421 0.576 -0.859", "H 1.729 -0.640 0.095"], "the products' complex": ["O 1.198 0.690 -1.643", "Ti -0.388 1.496 -1.270", "O -0.548 3.235 -1.678", "O -1.578 0.345 -0.497", "N -1.171 0.962 -3.216", "Ti 1.327 -1.650 1.686", "F 1.387 -3.467 1.438", "F 0.573 -0.021 2.259", "F 2.758 -1.569 2.806", "O 2.073 -1.069 0.190", "O -0.617 -1.846 0.735", "O 0.116 -2.326 3.535", "O 0.155 2.044 0.701", "H 1.923 1.120 -2.130", "H -2.428 0.629 -0.120", "H -0.983 -1.043 0.277", "H -1.150 -0.050 -3.370", "H 1.766 -0.431 -0.510", "H -0.692 -2.579 0.104", "H -2.145 1.262 -3.325", "H -0.639 1.396 -3.977", "H -1.254 3.842 -1.398", "H -0.261 -3.219 3.480", "H -0.623 -1.747 3.780", "H 0.339 1.297 1.327", "H 0.864 2.698 0.813"]}, "run_times": ["search by a learned potential (OrbMol-v2) plus a model of solvation (26 atoms): 765 s on 32 vCPUs (AMD EPYC).", "convergence of saddles, with the descents to their ends, by B3LYP-D4 in C-PCM water, in PySCF, 2 runs (26 atoms): 1,360 to 1,472 s each on 16 vCPUs (Intel Xeon).", "relaxation of the lowest candidates by B3LYP-D4 in C-PCM water, in PySCF, 4 runs (26 atoms): 464 to 835 s each on 16 vCPUs (AMD EPYC, Intel Xeon).", "search by a learned potential (OrbMol-v2) plus a model of solvation, 7 runs (10 to 26 atoms): 38 to 699 s each on 16 vCPUs (AMD EPYC, Intel Xeon).", "vibrations by B3LYP-D4 in C-PCM water, in PySCF, 4 runs (26 atoms): 567 to 1,000 s each on 32 vCPUs (AMD EPYC).", "def2-TZVPD single points in PySCF, in four functionals in SMD water, and in ωB97M-V also in C-PCM and a vacuum, 5 runs (26 atoms): 673 to 1,112 s each on 8 vCPUs (AMD EPYC, Intel Xeon).", "relaxation of the lowest candidates by B3LYP-D4 in C-PCM water, in PySCF (13 atoms): 367 s on 8 vCPUs (AMD EPYC).", "vibrations by B3LYP-D4 in C-PCM water, in PySCF (13 atoms): 212 s on 16 vCPUs (AMD EPYC).", "relaxation of the lowest candidates by B3LYP-D4 in C-PCM water, in PySCF, 4 runs (3 to 13 atoms): 17 to 107 s each on 4 vCPUs (AMD EPYC).", "vibrations by B3LYP-D4 in C-PCM water, in PySCF, 4 runs (3 to 13 atoms): 7 to 167 s each on 4 vCPUs (AMD EPYC, Intel Xeon).", "search by a learned potential (OrbMol-v2) plus a model of solvation, 3 runs (3 to 10 atoms): 10 to 238 s each on 4 vCPUs (AMD EPYC).", "def2-TZVPD single points in PySCF, in four functionals in SMD water, and in ωB97M-V also in C-PCM and a vacuum, 5 runs (3 to 13 atoms): 18 to 546 s each on 4 vCPUs (AMD EPYC)."]}